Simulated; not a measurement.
{"material": "YAu2Si2", "structure_type": "ThCr2Si2 type", "space_group": "I4/mmm (139)", "method": "Plane-wave PAW DFT, on a perfect, fully ordered crystal. r²SCAN, PBEsol and RPBE each relaxed it at 0 K within its space group, and searched its primitive cell for a lower electronic or magnetic state. Each keeps its own lattice. The main method is r²SCAN, whose lattice and moments any further method takes, with no such search. Spin–orbit coupling is left out unless it's named. Each film or square line is a flawless single crystal at 295 K, with the bulk's bands, and with walls that are assumed to scatter every electron diffusely. Grain boundaries, liners, surface states and confinement are left out, so the narrowest widths only show that model's limit. It's solved in the relaxation-time approximation, in which each state takes the transport time of the nearest patch of the Fermi surface in the bulk's full Boltzmann solution for scattering by phonons. A mean is over 192 evenly spread orientations, as for long grains in series.", "lab_check": "This model passed its lab check on elemental metals' films. With diffuse faces the main method differed from 16 measured rises in resistivity of thin single-crystal films, of 6 elemental metals and nearly all from one laboratory, by 39% on average (12 too low), where our limit for passing is 50%, and gave about half of the one magnet's. It differed from 12 less certain values by a factor of 1.5 on average. An earlier study of this model missed a stricter limit on more films. Lines are unchecked. No compound has a firm check.", "conventional_cell_by_method": {"r²SCAN": {"a_A": 4.2504, "c_A": 10.1706}, "PBEsol": {"a_A": 4.2155, "c_A": 10.1318}, "RPBE": {"a_A": 4.3091, "c_A": 10.2874}}, "primitive_cell_in_r²SCAN": {"vectors_A": [[-2.1252, 2.1252, 5.0853], [2.1252, -2.1252, 5.0853], [2.1252, 2.1252, -5.0853]], "fractional_sites": [["Y", 0.0, 0.0, 0.0], ["Si", 0.3875, 0.3875, 0.0], ["Si", 0.6125, 0.6125, 0.0], ["Au", 0.75, 0.25, 0.5], ["Au", 0.25, 0.75, 0.5]]}, "largest_difference_from_a_fuller_solution_on_the_Cartesian_axes_at_5_to_20_nm_percent": {"r²SCAN": 1.0, "PBEsol": 0.9, "RPBE": 0.6, "r²SCAN with spin–orbit coupling": 1.1}, "widths_nm": [2, 3, 4, 5, 7, 10, 15, 20, 30, 50], "mean_resistivity_uohm_cm": {"r²SCAN": {"bulk": 18.3, "film": [56.1, 44.7, 38.6, 34.8, 30.3, 26.7, 23.8, 22.3, 20.9, 19.8], "line": [102.0, 74.5, 60.6, 52.1, 42.4, 35.0, 29.2, 26.3, 23.4, 21.3]}, "PBEsol": {"bulk": 16.7, "film": [52.6, 41.9, 36.1, 32.5, 28.1, 24.7, 22.0, 20.6, 19.2, 18.1], "line": [97.1, 70.7, 57.3, 49.2, 39.8, 32.7, 27.1, 24.4, 21.6, 19.5]}, "RPBE": {"bulk": 19.1, "film": [56.9, 45.5, 39.4, 35.5, 31.0, 27.4, 24.5, 23.1, 21.6, 20.5], "line": [102.0, 75.0, 61.1, 52.7, 43.0, 35.6, 29.8, 27.0, 24.2, 22.0]}, "r²SCAN with spin–orbit coupling": {"bulk": 20.6, "film": [59.7, 47.8, 41.5, 37.6, 32.8, 29.1, 26.2, 24.7, 23.2, 22.1], "line": [106.0, 78.2, 63.9, 55.2, 45.2, 37.6, 31.6, 28.7, 25.8, 23.6]}}, "least_and_most_of_the_orientations_tried_in_r²SCAN_uohm_cm": {"film": {"5 nm": [29.5, 39.6], "10 nm": [24.5, 28.8], "20 nm": [21.0, 23.3]}, "line": {"5 nm": [44.9, 57.2], "10 nm": [31.1, 37.2], "20 nm": [24.1, 27.3]}}, "by_top_face_in_r²SCAN_uohm_cm": {"(001), with the current along [100]": {"film": {"5 nm": 29.5, "10 nm": 24.5, "20 nm": 21.6}, "line": {"5 nm": 53.0, "10 nm": 35.3, "20 nm": 26.5}}, "(001), with the current at right angles to [100]": {"film": {"5 nm": 29.5, "10 nm": 24.5, "20 nm": 21.6}, "line": {"5 nm": 53.0, "10 nm": 35.3, "20 nm": 26.5}}, "(100), with the current along [010]": {"film": {"5 nm": 38.1, "10 nm": 28.4, "20 nm": 23.3}, "line": {"5 nm": 53.1, "10 nm": 35.3, "20 nm": 26.5}}, "(100), with the current at right angles to [010]": {"film": {"5 nm": 30.9, "10 nm": 24.5, "20 nm": 21.0}, "line": {"5 nm": 44.9, "10 nm": 31.1, "20 nm": 24.1}}, "(110), with the current along [1-11]": {"film": {"5 nm": 32.1, "10 nm": 25.1, "20 nm": 21.4}, "line": {"5 nm": 47.9, "10 nm": 32.9, "20 nm": 25.2}}, "(110), with the current at right angles to [1-11]": {"film": {"5 nm": 34.2, "10 nm": 26.5, "20 nm": 22.3}, "line": {"5 nm": 54.8, "10 nm": 36.3, "20 nm": 26.9}}, "(101), with the current along [010]": {"film": {"5 nm": 38.4, "10 nm": 28.4, "20 nm": 23.2}, "line": {"5 nm": 53.6, "10 nm": 35.7, "20 nm": 26.7}}, "(101), with the current at right angles to [010]": {"film": {"5 nm": 32.4, "10 nm": 25.3, "20 nm": 21.5}, "line": {"5 nm": 46.5, "10 nm": 32.1, "20 nm": 24.8}}, "(111), with the current along [1-10]": {"film": {"5 nm": 35.9, "10 nm": 27.4, "20 nm": 22.8}, "line": {"5 nm": 50.5, "10 nm": 34.4, "20 nm": 26.2}}, "(111), with the current at right angles to [1-10]": {"film": {"5 nm": 31.7, "10 nm": 24.9, "20 nm": 21.2}, "line": {"5 nm": 46.2, "10 nm": 31.7, "20 nm": 24.5}}}, "mean_resistivity_of_a_10_nm_line": {"range_across_methods_as_percent_of_their_mean": 14.0, "over_copper's_in_the_same_functional": {"r²SCAN": 4.31, "PBEsol": 4.07, "RPBE": 4.1, "r²SCAN with spin–orbit coupling": 4.62}}, "mean_resistivity_of_a_5_nm_line": {"range_across_methods_as_percent_of_their_mean": 11.0, "over_copper's_in_the_same_functional": {"r²SCAN": 3.59, "PBEsol": 3.43, "RPBE": 3.41, "r²SCAN with spin–orbit coupling": 3.8}}, "run_times": ["r²SCAN relaxation of the crystal, with a search for lower electronic states, in the DFT code (5 atoms): 158 s on 32 vCPUs (AMD EPYC).", "PBEsol relaxation of the crystal, with a search for lower electronic states, in the DFT code (5 atoms): 102 s on 32 vCPUs (AMD EPYC).", "RPBE relaxation of the crystal, with a search for lower electronic states, in the DFT code (5 atoms): 163 s on 32 vCPUs (AMD EPYC).", "r²SCAN phonons and phonon-limited resistivity, in the DFT code (5 atoms): 1,031 s on 32 vCPUs (AMD EPYC).", "PBEsol phonons and phonon-limited resistivity, in the DFT code (5 atoms): 815 s on 32 vCPUs (AMD EPYC).", "RPBE phonons and phonon-limited resistivity, in the DFT code (5 atoms): 526 s on 32 vCPUs (AMD EPYC).", "r²SCAN with spin–orbit coupling phonons and phonon-limited resistivity, in the DFT code (5 atoms): 427 s on one H100."]}